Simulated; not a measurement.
{"formula": "Y3Cu3Si", "space_group": "C2/m", "property": "relaxed structure and formation energy", "method": {"name": "r²SCAN", "program": "dft", "known_error": "On alloys and other crystals with few anions or none in our tests, it missed measured formation enthalpies by 0.05 eV per atom and volumes by 1.5% on average. Its competing phases and elements may have used any of our builds. Put on one zero, their energies agreed within 0.13 meV per atom in nine of ten, but about one magnetic run in fifty ended in another state."}, "notes": ["A learned potential took the relaxation's first steps, and DFT finished it. No distortion of lower symmetry was looked for, except any that an order of spins or orbitals brings, so the crystal may be unstable against one.", "The hull is built from a list of measured and predicted phases of these elements, in the same method. Most of those were relaxed by a learned potential and then loosely by DFT, which in a few left the potential's cell as it was.", "In our tests the cohesive energies of 22 transition metals missed by 0.4 eV per atom on average, and a compound carries its elements' errors in proportion.", "The states at the Fermi level are averaged over about 0.1 eV.", "A label such as Y1 counts that element's sites, in the structure's order.", "The formation energy is relative to hcp Y (ferromagnetic in r²SCAN, unlike the real metal; the moments lower that metal by about 40 meV per Y atom), fcc Cu and diamond Si.", "Our list of phases has no other structure of this formula, so none was compared."], "values": {"formation_energy_eV_per_atom": -0.411, "energy_above_hull_meV_per_atom": 43, "cohesive_energy_eV_per_atom": 4.51, "band_gap_eV": 0.0, "states_at_fermi_level_per_eV_per_atom": 0.65, "unenhanced_sommerfeld_coefficient_mJ_per_K2_per_mol_of_atoms": 1.54, "density_g_per_cm3": 5.7, "volume_Å3_per_atom": 20.2, "magnetic_order": "none", "dimensions_of_bonding": 3, "is_polar": false, "nearest_neighbours_Å": {"Cu–Si": 2.39, "Cu–Cu": 2.52, "Y–Cu": 2.88}, "neighbours": {"Y1": "7 Cu at 2.88 to 3.10 Å, 4 Si (2 at 2.93, 1 at 2.96 and 1 at 3.17 Å) and 4 Y (1 at 3.47, 1 at 3.62 and 2 at 3.68 Å)", "Y2": "7 Cu (2 at 2.92, 1 at 2.98 and 4 at 3.06 Å) and 6 Y at 3.57 to 3.74 Å", "Y3": "6 Cu (2 at 2.93, 1 at 2.97 and 3 at 3.07 Å), 2 Si at 3.04 Å and 6 Y at 3.57 to 3.68 Å", "Cu1": "3 Si (2 at 2.39 and 1 at 2.75 Å, the nearest two 117° apart), 1 Cu at 2.69 Å and 6 Y at 2.88 to 3.10 Å", "Cu2": "2 Cu at 2.52 and 2.54 Å (117° apart) and 7 Y at 2.92 to 3.07 Å", "Cu3": "1 Si at 2.47 Å, 1 Cu at 2.54 Å (Si–Cu–Cu 117°) and 7 Y (2 at 2.93, 1 at 2.97 and 4 at 3.06 Å)", "Si": "4 Cu (2 at 2.39, 1 at 2.47 and 1 at 2.75 Å) and 6 Y at 2.93 to 3.17 Å"}, "shortest_distances_of_other_pairs_Å": {"Si–Si": 3.78}, "lowest_mixture_of_other_formulas": [{"formula": "YCu", "space_group": "Pnma", "share_of_atoms": 0.571, "formation_energy_eV_per_atom": -0.242, "structure_is_from": "the Materials Project"}, {"formula": "YCuSi", "space_group": "P6_3/mmc", "share_of_atoms": 0.429, "formation_energy_eV_per_atom": -0.736, "structure_is_from": "the Materials Project"}], "energy_above_that_mixture_meV_per_atom": 43}, "structure": {"cell": {"a": 10.133, "b": 4.076, "c": 14.492, "beta": 109.11}, "sites": [["Y", "4i", 0.0417, 0, 0.3932], ["Y", "4i", 0.1019, 0, 0.9197], ["Y", "4i", 0.2538, 0, 0.2352], ["Cu", "4i", 0.3603, 0, 0.4595], ["Cu", "4i", 0.397, 0, 0.9221], ["Cu", "4i", 0.4525, 0, 0.7631], ["Si", "4i", 0.2519, 0, 0.6104]], "relaxed_in": "r²SCAN", "before_relaxation": {"source": "a calculated one from the Alexandria database", "space_group": "C2/m", "cell": {"a": 10.221, "b": 4.078, "c": 14.532, "beta": 109.05}, "sites": [["Y", "4i", 0.0388, 0, 0.3917], ["Y", "4i", 0.102, 0, 0.9196], ["Y", "4i", 0.2522, 0, 0.2351], ["Cu", "4i", 0.3596, 0, 0.4602], ["Cu", "4i", 0.3952, 0, 0.9222], ["Cu", "4i", 0.4562, 0, 0.7635], ["Si", "4i", 0.2538, 0, 0.6103]]}}, "notes_on_the_results": {"notes": ["The relaxed crystal is itself among the listed phases, one from Alexandria.", "No lower state came from starting with parallel or opposed spins."]}, "run_times": {"relaxation_and_ground_state": ["The learned potential PET-MAD, first guess at the structure, which DFT may not use (14 atoms): 10 s on 4 vCPUs (AMD EPYC).", "r²SCAN single point, 3 runs (14 atoms): from 33 s (120 k-points, light settings) to 62 s (36 k-points, spin-polarised) on 4 vCPUs (Intel Xeon), summing to 2.1 min.", "r²SCAN single point, 9 runs: from 13 s (14 atoms, 120 k-points, spin-polarised, light settings) to 97 s (28 atoms, 60 k-points, spin-polarised, light settings) on 16 vCPUs, summing to 4.9 min.", "r²SCAN relaxation (14 atoms, 144 k-points, 5 steps): 18 s on 16 vCPUs (Intel Xeon).", "r²SCAN single point with band energies (14 atoms, 192 k-points, bands at 253 k-points): 32 s on 16 vCPUs (Intel Xeon).", "Together these used 1.7 vCPU-hours."]}}